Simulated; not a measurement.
{"formula": "V2O3", "space_group": "P2_1/c", "property": "orbital make-up of the electronic states", "method": {"name": "r²SCAN+U (U = 1 eV on V), with Löwdin's projections of the states", "program": "our DFT code", "known_error": "In our tests on eleven compounds of Cr to Ni, VASP's U, which acts on other orbitals than our DFT code's, gave the d states 1 to 9 points more of the valence edge, in one made the lowest empty state another band's, and moved the d states' centre up by up to 0.4 eV and the anion's p down by up to 0.6 in the five where those were compared, while another choice of orbitals often changes a share by 10 to 60% of itself."}, "notes": ["Our DFT code projects the states on free atoms' orbitals, made orthogonal by Löwdin's method, and our own script averages over energy, so counts and shares are approximate.", "A shell's centre is the mean energy of the middle 80% of its filled states, over all its element's atoms, and its marks are the means around their 10% and 90% points. Its count includes its share of the bonds, so a formally empty shell has one too.", "What a shell has below the lowest energy that is counted, as in the 2s bands of N, O and F, is left out, so its count can be short.", "Energies are from the valence-band top, and states are counted down to −12 eV. A shell may have gaps between its marks, so its centre is a mean and needn't be a level. Weight in a distant band can pull a mark far out, and the centre too.", "The U lowers the filled states of the shell that it acts on and raises the empty ones, so these figures depend on its size.", "The shares of the highest filled and the lowest empty state are means over any states that are degenerate with them. Those within 0.3 eV can differ, since a flatter band nearby can outweigh that state.", "The rest of the states lies in shells that aren't named, such as most elements' outer s, or in no orbital, as between the atoms. Most metals' empty p shells aren't projected on, so their neighbours' counts and shares take in part of that weight.", "The remaining notes are on the crystal's structure and ground state.", "In our tests on oxides, the gap in r²SCAN with a U missed measured ones by 0.5 eV on average, and was about as often too wide as too narrow.", "r²SCAN+U can choose the wrong magnetic order, or give one to a crystal that really has none."], "caution": "The crystal's structure or ground state is in some doubt; see the notes after the results.", "values": {"filled_shells": {"V 3d": {"electrons_per_atom": 3.1, "centre_eV": -2.62, "lower_mark_eV": -6.2, "upper_mark_eV": -0.2}, "O 2p": {"electrons_per_atom": 5.0, "centre_eV": -4.77, "lower_mark_eV": -6.5, "upper_mark_eV": -2.9}}, "shares_within_0.3_eV_of_the_valence_band_top_percent": {"V 3d": 79, "O 2p": 19, "the rest": 3}, "shares_within_0.3_eV_of_the_conduction_band_bottom_percent": {"V 3d": 90, "O 2p": 7, "the rest": 3}, "shares_of_the_highest_filled_state_percent": {"V 3d": 79, "O 2p": 19, "the rest": 2}, "shares_of_the_lowest_empty_state_percent": {"V 3d": 90, "O 2p": 7, "the rest": 3}}, "structure": {"cell": {"a": 3.69, "b": 11.855, "c": 5.369, "beta": 108.01}, "sites": [["V", "4e", 0.1135, 0.1598, 0.1727], ["V", "4e", 0.3397, 0.0507, 0.7122], ["O", "4e", 0.1751, 0.5051, 0.818], ["O", "4e", 0.1814, 0.1932, 0.5425], ["O", "4e", 0.4283, 0.6093, 0.4139]], "relaxed_in": "r²SCAN+U (U = 1 eV on V)", "starting_structure": "a calculated one from the Materials Project"}, "ground_state": {"method": "r²SCAN+U", "program": "our DFT code", "energy_above_hull_meV_per_atom": 99, "magnetic_order": "antiferromagnetic", "kind_of_order_is_decided_in_this_method": false}, "notes_on_the_results": {"notes": ["The remaining notes are on the crystal's structure and ground state.", "The crystal lies 99 meV per atom above another structure of this formula, a measured one (COD 1532125) in space group C2/c.", "The electrons with a U may settle in several states, and this is the lowest that a search found in this cell."]}, "run_times": {"this_property": ["Our DFT code, r²SCAN+U single point with density of states (20 atoms, 105 k-points, 880-point k-mesh for the density of states, spin-polarised): 2.0 min on 16 vCPUs (AMD EPYC)."]}}